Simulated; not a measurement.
{"formula": "Zn4SeS3", "space_group": "P-43m", "property": "point defect", "of": {"defect": "Mn on Zn's site"}, "method": {"name": "HSE06 supercell at one k-point, with the atoms relaxed from where r²SCAN left them after a search in PBEsol, and corrected for its size", "program": "VASP 6.6.1, with our DFT code for the band gap and the permittivities, and pydefect 0.10.1 for the correction", "known_error": "Twelve levels of V to Ni in five semiconductors, none an oxide or halide, lay 0.2 eV too near the valence band on average and up to 0.75; those tests had no relaxation in the hybrid."}, "notes": ["Where Mn has a partly filled d or f shell, its levels are less sure, since its starting structures and spins are r²SCAN's, and a hybrid too can misplace such a shell.", "Only the nearest neighbours are listed, so longer bonds may be left out.", "The remaining notes are on the crystal's structure and ground state.", "The gap in r²SCAN is typically 20 to 30% too narrow, by our tests."], "caution": "Some of these results are doubtful; see the notes after them.", "values": {"host_band_gap_eV": 3.06, "stable_charges": [0], "transition_levels": []}, "structure": {"cell": {"a": 5.459}, "sites": [["Zn", "4e", 0.2563, 0.2563, 0.2563], ["Se", "1a", 0, 0, 0], ["S", "3c", 0, 0.5, 0.5]], "relaxed_in": "r²SCAN", "starting_structure": "an ordered model of a disordered alloy, made by putting other elements into a structure from the Materials Project or the Crystallography Open Database and relaxing it with the learned potential PET-OMat"}, "ground_state": {"method": "r²SCAN", "program": "our DFT code", "energy_above_hull_meV_per_atom": 8, "magnetic_order": "none"}, "notes_on_the_results": {"notes": ["Charges from +3 to −3 were calculated, in a supercell of 48 atoms whose images lie 9.5 Å apart. There, at one mean-value k-point, away from Γ, VASP relaxed 38 defect structures with PBEsol, and then, with r²SCAN, the best at each charge that the defect held. A relaxation stops, often at its first step in the second functional, once it is predicted to gain under 4 meV more in the first or 8 meV in the second, and that gain is counted. One that runs out of steps may have up to 50 meV left. The size correction (after Kumagai and Oba) uses a static permittivity of 8.8.", "VASP then relaxed the perfect cell and seven of the defect's structures in HSE06, on the same lattice. The perfect cell's atoms moved by up to 0.01 Å, which gained 0.00 eV, and the defect's structures were given the same moves beforehand. The valence-band top is the perfect cell's highest level, moved by r²SCAN's step from its k-point to the true top. The gap of 3.06 eV is HSE06's by our DFT code on r²SCAN's structure, plus the 0.03 eV by which relaxing widened it at the cell's k-point.", "With r²SCAN, VASP also ran the states that are stable or nearly so in a larger supercell, of 96 atoms whose images lie 13.4 Å apart, but at a charge of +1, a carrier that was held in the first cell didn't stay localised there. So they all keep the first cell's energies, of which that state's is less sure than usual.", "The defect is neutral at every Fermi level, with no level found in the gap. No positive state was found to be stable in the gap (though the crossing (+1/0) lies only 0.20 eV inside the valence band). No negative state was found to be stable in the gap.", "Counting from the valence-band top, the study from r²SCAN's energies, in HSE06's gap of 3.03 eV on r²SCAN's structure, has (+1/0) at 0.13 eV.", "At a charge of 0, with five unpaired electrons and 97% of the atoms' spin on one Mn, it has 3 S at 2.40 Å and 1 Se at 2.50 Å, where Zn had 3 S at 2.35 Å and 1 Se at 2.42 Å.", "The defect's own relaxation in HSE06 gained 0.05 eV at +3, 0.04 eV at +2, 0.01 eV at +1, 0.01 eV at 0, 0.01 eV at −1, 0.04 eV at −2 and 0.05 eV at −3.", "HSE06 often makes so wide a gap too narrow, by a few tenths of an eV or, in the widest, by over 2 eV, so levels may lie further from one edge or both than is given, and one just inside the true gap may be missed."]}, "run_times": {"this_property": ["Our DFT code, r²SCAN single point (8 atoms, 54 k-points): 4 s on 4 vCPUs (AMD EPYC).", "Our DFT code, HSE06 single point with band energies (8 atoms, 54 k-points, bands at 1 k-point): 17 s on 16 vCPUs (AMD EPYC).", "Our DFT code, r²SCAN single point with band energies (8 atoms, 108 k-points, bands at 4 k-points): 7 s on 4 vCPUs (AMD EPYC).", "Our DFT code, r²SCAN DFPT Γ-point phonons, permittivity and Born charges with their ground state (8 atoms, 5×5×5 k-mesh, 5×5×5 k-mesh for the density and further k-points of its own for the field's response): 19 s on 16 vCPUs (AMD EPYC).", "pydefect, finite-size charge corrections, 48 runs: 2 to 5 s each on 4 vCPUs, summing to 1.8 min.", "Its runs, timed or not, include those on the perfect crystal, and the semilocal search for the defect's structures."]}}